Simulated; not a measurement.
{"material": "amorphous BaO on InP", "family": "amorphous insulators on silicon, germanium and other cubic channels", "design": {"channel": "InP", "host": "Ba", "guest": null, "share": 0.1, "nitrogen": 0}, "what": "one periodic stack of amorphous BaO and InP(001), with two interfaces", "formula": "Ba61In48O73P40", "method": "A stack is periodic, with two abrupt interfaces on InP(001), and has no native oxide, interlayer, hydrogen or fixed charge. Both of the channel's faces end in In. The insulator has just enough extra anions to take the electrons of the faces' cut bonds. The insulator was melted and quenched between the faces by the learned potential PET-MAD, with every mass set to 25 u, under restraints that keep the channel whole, its back bonds free of anions, the anions apart and the film unpolarised. Then r²SCAN relaxed it for up to about eight steps at one k-point, with the channel's inner planes held, and lined up the two sides by the potentials at their atoms. The insulator's edges are medians over 6 cells of the glass alone, which PET-MAD quenched and r²SCAN relaxed. They are from PBE0 with 1/ε∞ of exact exchange, in one snapshot of PET-MAD's zero-point and 300 K vibrations. The channel's edges are HSE06's at r²SCAN's lattice, with the valence edge raised as spin–orbit coupling raises r²SCAN's. The code is our DFT code, but for the channel's lattice and spin–orbit shift and the glass's ε∞, which are VASP's.", "check_against_measurements": {"summary": "This method failed its check, against internal photoemission from one group on 12 channels and photoemission from seven groups on silicon. Between channels, a change in the insulator's conduction edge over the channel's valence edge was 0.68 eV off (root mean square), where 0.5 was allowed and predicting no change gives 0.70. A change of insulator was 0.69 eV off for electrons, against 0.64, and 0.87 for holes, against 0.92. Without silica, both were about twice as far off as predicting no change. Against internal photoemission, the conduction edges of insulators other than silica lay 0.5 eV too low on silicon, on average, and 0.5 eV too high on germanium. Barriers for holes were 0.7 eV too high on average, and Al₂O₃'s and HfO₂'s on silicon 0.9 to 2.3 eV too high. Nine of the alloy channels weren't compared, SiGe among them. The channel's gap, which the barrier for electrons subtracts, is unchecked, as are the density, the permittivity and the bonds.", "properties": {}}, "caveats": ["The potential feels no long-range field, and it sets where the ions near the interface end up, and so the interface's dipole. Melting eight pairs again in r²SCAN moved their mean barriers by up to 0.7 eV, and the standard errors leave that out.", "A stack has a gap if r²SCAN gives it over 0.3 eV at its one k-point. The others are averaged in, and the mean is unsound if they are the majority.", "By our own rule, a cell is partly crystallised if its cations' strongest Bragg peak is over half a perfect crystal's. Glassy ones have 0.15 to 0.4 of it, and some lie between.", "The hybrid's gaps of these glasses can miss those of real films by about 2 eV either way. Silica's is 9.9 eV against a measured 8.9 (Afanas'ev and Stesmans, 2000)."], "this_stack": {"electron_barrier_ev": 1.489, "hole_barrier_ev": 0.878, "r2scan_gap_at_one_k_point_ev": 1.518}, "mean_of_all_stacks": {"electron_barrier_ev": 1.563, "hole_barrier_ev": 0.804, "percent_with_a_gap": 100.0}, "partly_crystallised": false, "strongest_bragg_peak_of_the_cations": 0.274, "mean_atom_of_the_channel_faces": {"bonds_to_insulator_anions": 2.0, "bonds_to_insulator_cations": 0.0, "bonds_along_the_face": 0.0, "share_with_under_four_bonds": 0.0}, "largest_force_left_ev_angstrom": 0.241, "quench_ps": 13.8, "structure_from_learned_potential": {"lattice_angstrom": [[11.81, 0.0, 0.0], [0.0, 11.81, 0.0], [0.0, 0.0, 40.981]], "sites_fractional": [["In", 0.0246, 0.0167, 0.3635], ["In", 0.2408, 0.2388, 0.3636], ["In", 0.0154, 0.5052, 0.358], ["In", 0.2315, 0.7348, 0.358], ["In", 0.4503, 0.9701, 0.366], ["In", 0.791, 0.2867, 0.3608], ["In", 0.5012, 0.5119, 0.3611], ["In", 0.7425, 0.743, 0.3565], ["P", 0.1311, 0.3691, 0.3246], ["P", 0.3735, 0.1218, 0.3275], ["P", 0.1217, 0.8782, 0.3244], ["P", 0.3709, 0.622, 0.324], ["P", 0.6256, 0.3742, 0.327], ["P", 0.8807, 0.1257, 0.3276], ["P", 0.6153, 0.8844, 0.3274], ["P", 0.8812, 0.6276, 0.3237], ["In", 0.0003, 0.249, 0.2883], ["In", 0.2506, 0.0004, 0.2885], ["In", 0.0012, 0.7535, 0.2875], ["In", 0.2492, 0.497, 0.2876], ["In", 0.502, 0.2482, 0.2898], ["In", 0.7491, 0.0027, 0.2898], ["In", 0.5009, 0.7514, 0.2889], ["In", 0.7481, 0.5006, 0.289], ["P", 0.125, 0.125, 0.2522], ["P", 0.375, 0.375, 0.2522], ["P", 0.125, 0.625, 0.2522], ["P", 0.375, 0.875, 0.2522], ["P", 0.625, 0.125, 0.2522], ["P", 0.875, 0.375, 0.2522], ["P", 0.625, 0.625, 0.2522], ["P", 0.875, 0.875, 0.2522], ["In", 0.0, 0.0, 0.2161], ["In", 0.25, 0.25, 0.2161], ["In", 0.0, 0.5, 0.2161], ["In", 0.25, 0.75, 0.2161], ["In", 0.5, 0.0, 0.2161], ["In", 0.75, 0.25, 0.2161], ["In", 0.5, 0.5, 0.2161], ["In", 0.75, 0.75, 0.2161], ["P", 0.125, 0.375, 0.1801], ["P", 0.375, 0.125, 0.1801], ["P", 0.125, 0.875, 0.1801], ["P", 0.375, 0.625, 0.1801], ["P", 0.625, 0.375, 0.1801], ["P", 0.875, 0.125, 0.1801], ["P", 0.625, 0.875, 0.1801], ["P", 0.875, 0.625, 0.1801], ["In", 0.0, 0.25, 0.1441], ["In", 0.25, 0.0, 0.1441], ["In", 0.0, 0.75, 0.1441], ["In", 0.25, 0.5, 0.1441], ["In", 0.5, 0.25, 0.1441], ["In", 0.75, 0.0, 0.1441], ["In", 0.5, 0.75, 0.1441], ["In", 0.75, 0.5, 0.1441], ["P", 0.125, 0.125, 0.1081], ["P", 0.375, 0.375, 0.1081], ["P", 0.125, 0.625, 0.1081], ["P", 0.375, 0.875, 0.1081], ["P", 0.625, 0.125, 0.1081], ["P", 0.875, 0.375, 0.1081], ["P", 0.625, 0.625, 0.1081], ["P", 0.875, 0.875, 0.1081], ["In", 0.9998, 0.9995, 0.0714], ["In", 0.254, 0.2474, 0.0716], ["In", 0.0017, 0.4997, 0.0736], ["In", 0.2552, 0.7521, 0.0706], ["In", 0.4997, 0.0011, 0.0685], ["In", 0.7492, 0.243, 0.0709], ["In", 0.4982, 0.5014, 0.0716], ["In", 0.751, 0.7499, 0.0723], ["P", 0.1306, 0.3814, 0.0376], ["P", 0.368, 0.1341, 0.0281], ["P", 0.1334, 0.8848, 0.0341], ["P", 0.3854, 0.632, 0.0326], ["P", 0.6135, 0.3655, 0.0351], ["P", 0.8698, 0.1135, 0.0327], ["P", 0.6354, 0.868, 0.0318], ["P", 0.8836, 0.6259, 0.0374], ["In", 0.997, 0.26, 0.0058], ["In", 0.2045, 0.039, 0.9926], ["In", 0.0202, 0.7419, 0.0018], ["In", 0.242, 0.5147, 0.0006], ["In", 0.4604, 0.3008, 0.9921], ["In", 0.7978, 0.942, 0.9936], ["In", 0.5512, 0.7104, 0.9949], ["In", 0.7591, 0.4864, 0.0078], ["O", 0.6912, 0.9282, 0.6573], ["Ba", 0.5757, 0.5408, 0.4964], ["Ba", 0.0803, 0.1292, 0.5269], ["O", 0.7124, 0.0031, 0.9543], ["O", 0.3626, 0.0527, 0.6134], ["O", 0.0873, 0.157, 0.9731], ["O", 0.8636, 0.161, 0.8956], ["O", 0.4353, 0.6201, 0.7959], ["Ba", 0.2691, 0.8452, 0.621], ["O", 0.2894, 0.3203, 0.6851], ["O", 0.1282, 0.6262, 0.9757], ["Ba", 0.2617, 0.5805, 0.4581], ["Ba", 0.1447, 0.5954, 0.8492], ["O", 0.6416, 0.3712, 0.4645], ["Ba", 0.7983, 0.2408, 0.4593], ["O", 0.7617, 0.4125, 0.9118], ["O", 0.1134, 0.4478, 0.8032], ["Ba", 0.0434, 0.5448, 0.6186], ["O", 0.4374, 0.3671, 0.8779], ["Ba", 0.8464, 0.7229, 0.5766], ["Ba", 0.5475, 0.7505, 0.6752], ["O", 0.9603, 0.3757, 0.6541], ["O", 0.0471, 0.4752, 0.8928], ["Ba", 0.7618, 0.4706, 0.6738], ["O", 0.0538, 0.7364, 0.6453], ["Ba", 0.3966, 0.8537, 0.7546], ["O", 0.1179, 0.6252, 0.383], ["Ba", 0.2565, 0.3406, 0.9097], ["Ba", 0.6601, 0.8532, 0.906], ["Ba", 0.569, 0.5085, 0.9217], ["O", 0.4626, 0.0673, 0.7359], ["Ba", 0.5174, 0.9916, 0.4754], ["Ba", 0.5083, 0.2883, 0.4203], ["O", 0.3686, 0.9525, 0.814], ["O", 0.746, 0.6311, 0.628], ["Ba", 0.2292, 0.4542, 0.5469], ["Ba", 0.3189, 0.9907, 0.8764], ["Ba", 0.14, 0.2331, 0.8206], ["O", 0.1846, 0.9228, 0.7488], ["O", 0.3743, 0.573, 0.5146], ["Ba", 0.2834, 0.7561, 0.9378], ["Ba", 0.9402, 0.4737, 0.5081], ["O", 0.5637, 0.9927, 0.5397], ["O", 0.5459, 0.3608, 0.7646], ["O", 0.4859, 0.5076, 0.4118], ["Ba", 0.9326, 0.5292, 0.9395], ["O", 0.2606, 0.9676, 0.9496], ["O", 0.2164, 0.2423, 0.5611], ["Ba", 0.9777, 0.041, 0.7483], ["O", 0.5216, 0.992, 0.4112], ["Ba", 0.4465, 0.7723, 0.5377], ["O", 0.1789, 0.5621, 0.7236], ["Ba", 0.7645, 0.2231, 0.95], ["O", 0.3388, 0.8422, 0.3854], ["Ba", 0.0982, 0.7855, 0.5238], ["Ba", 0.6159, 0.5783, 0.7504], ["Ba", 0.8723, 0.3422, 0.8662], ["O", 0.7213, 0.0349, 0.4705], ["O", 0.6722, 0.6497, 0.5449], ["Ba", 0.0387, 0.0676, 0.9163], ["O", 0.4779, 0.7712, 0.6045], ["O", 0.0126, 0.0614, 0.8125], ["O", 0.2737, 0.7722, 0.8767], ["Ba", 0.8792, 0.1822, 0.6634], ["O", 0.6039, 0.6349, 0.8747], ["Ba", 0.1322, 0.7646, 0.7065], ["O", 0.6848, 0.2523, 0.8316], ["Ba", 0.9638, 0.5722, 0.7704], ["O", 0.7229, 0.8526, 0.8414], ["O", 0.8974, 0.4083, 0.3848], ["O", 0.6321, 0.6206, 0.3707], ["O", 0.815, 0.5866, 0.7196], ["Ba", 0.4692, 0.7628, 0.8403], ["O", 0.1428, 0.7638, 0.4627], ["Ba", 0.9755, 0.7264, 0.4235], ["O", 0.7133, 0.2231, 0.401], ["O", 0.3454, 0.4146, 0.9703], ["Ba", 0.6571, 0.025, 0.7143], ["Ba", 0.4586, 0.1436, 0.792], ["Ba", 0.2451, 0.2535, 0.6248], ["Ba", 0.5211, 0.7442, 0.4144], ["Ba", 0.2557, 0.1163, 0.7212], ["O", 0.1336, 0.4441, 0.4836], ["O", 0.6642, 0.5892, 0.9766], ["O", 0.8822, 0.3771, 0.9836], ["O", 0.2993, 0.3042, 0.4062], ["O", 0.546, 0.7778, 0.4753], ["O", 0.7602, 0.5401, 0.8007], ["Ba", 0.5752, 0.5874, 0.5986], ["Ba", 0.1386, 0.2698, 0.4442], ["O", 0.2458, 0.4695, 0.6134], ["O", 0.917, 0.8374, 0.9716], ["O", 0.8388, 0.6064, 0.4664], ["O", 0.9136, 0.2392, 0.511], ["O", 0.6002, 0.8041, 0.7349], ["Ba", 0.7724, 0.058, 0.5309], ["Ba", 0.8076, 0.0505, 0.8344], ["Ba", 0.3205, 0.5425, 0.6709], ["O", 0.2608, 0.8783, 0.5526], ["O", 0.7557, 0.7783, 0.4064], ["O", 0.5327, 0.5198, 0.6861], ["Ba", 0.7523, 0.9981, 0.4073], ["Ba", 0.7591, 0.7843, 0.4898], ["Ba", 0.4934, 0.0107, 0.9609], ["O", 0.3377, 0.7756, 0.6793], ["O", 0.7217, 0.2488, 0.7003], ["Ba", 0.5546, 0.4581, 0.829], ["O", 0.0033, 0.7104, 0.8156], ["O", 0.5402, 0.2367, 0.9516], ["O", 0.0364, 0.1641, 0.7008], ["Ba", 0.8511, 0.7753, 0.6736], ["O", 0.1849, 0.1671, 0.8824], ["O", 0.1976, 0.1018, 0.4771], ["Ba", 0.5759, 0.2087, 0.886], ["Ba", 0.805, 0.6614, 0.8488], ["Ba", 0.7367, 0.5148, 0.4188], ["O", 0.4954, 0.7768, 0.9515], ["Ba", 0.1387, 0.8897, 0.8086], ["Ba", 0.2942, 0.464, 0.7684], ["Ba", 0.193, 0.9528, 0.4333], ["O", 0.1347, 0.1248, 0.3873], ["Ba", 0.504, 0.3066, 0.7064], ["O", 0.013, 0.599, 0.5551], ["O", 0.8947, 0.8865, 0.5338], ["Ba", 0.7718, 0.8269, 0.7714], ["Ba", 0.3518, 0.072, 0.553], ["Ba", 0.7418, 0.2845, 0.7711], ["Ba", 0.0862, 0.3721, 0.7036], ["O", 0.7631, 0.0554, 0.7702], ["Ba", 0.5635, 0.9659, 0.6088], ["O", 0.9131, 0.8576, 0.727], ["O", 0.9794, 0.9375, 0.4062], ["O", 0.2758, 0.2332, 0.7731], ["O", 0.5141, 0.0031, 0.8981]]}, "structure_after_r2scan": {"lattice_angstrom": [[11.81, 0.0, 0.0], [0.0, 11.81, 0.0], [0.0, 0.0, 40.981]], "sites_fractional": [["In", 0.0167, 0.0139, 0.3622], ["In", 0.2347, 0.2358, 0.3633], ["In", 0.0132, 0.5088, 0.3579], ["In", 0.229, 0.7351, 0.3592], ["In", 0.4469, 0.9701, 0.3669], ["In", 0.7917, 0.2877, 0.3621], ["In", 0.5026, 0.5129, 0.3608], ["In", 0.7384, 0.744, 0.3569], ["P", 0.1286, 0.3708, 0.3246], ["P", 0.3722, 0.1221, 0.3277], ["P", 0.1217, 0.8773, 0.3241], ["P", 0.3689, 0.6226, 0.3244], ["P", 0.626, 0.3733, 0.3271], ["P", 0.8762, 0.1275, 0.327], ["P", 0.6111, 0.8843, 0.3272], ["P", 0.8787, 0.6302, 0.3234], ["In", 0.9995, 0.2488, 0.2885], ["In", 0.2508, 0.0002, 0.2887], ["In", 0.0012, 0.753, 0.2874], ["In", 0.2489, 0.4968, 0.2879], ["In", 0.5023, 0.2478, 0.2901], ["In", 0.7464, 0.0011, 0.2901], ["In", 0.4996, 0.7504, 0.2892], ["In", 0.7475, 0.5003, 0.2893], ["P", 0.125, 0.125, 0.2522], ["P", 0.375, 0.375, 0.2522], ["P", 0.125, 0.625, 0.2522], ["P", 0.375, 0.875, 0.2522], ["P", 0.625, 0.125, 0.2522], ["P", 0.875, 0.375, 0.2522], ["P", 0.625, 0.625, 0.2522], ["P", 0.875, 0.875, 0.2522], ["In", 0.0, 0.0, 0.2161], ["In", 0.25, 0.25, 0.2161], ["In", 0.0, 0.5, 0.2161], ["In", 0.25, 0.75, 0.2161], ["In", 0.5, 0.0, 0.2161], ["In", 0.75, 0.25, 0.2161], ["In", 0.5, 0.5, 0.2161], ["In", 0.75, 0.75, 0.2161], ["P", 0.125, 0.375, 0.1801], ["P", 0.375, 0.125, 0.1801], ["P", 0.125, 0.875, 0.1801], ["P", 0.375, 0.625, 0.1801], ["P", 0.625, 0.375, 0.1801], ["P", 0.875, 0.125, 0.1801], ["P", 0.625, 0.875, 0.1801], ["P", 0.875, 0.625, 0.1801], ["In", 0.0, 0.25, 0.1441], ["In", 0.25, 0.0, 0.1441], ["In", 0.0, 0.75, 0.1441], ["In", 0.25, 0.5, 0.1441], ["In", 0.5, 0.25, 0.1441], ["In", 0.75, 0.0, 0.1441], ["In", 0.5, 0.75, 0.1441], ["In", 0.75, 0.5, 0.1441], ["P", 0.125, 0.125, 0.1081], ["P", 0.375, 0.375, 0.1081], ["P", 0.125, 0.625, 0.1081], ["P", 0.375, 0.875, 0.1081], ["P", 0.625, 0.125, 0.1081], ["P", 0.875, 0.375, 0.1081], ["P", 0.625, 0.625, 0.1081], ["P", 0.875, 0.875, 0.1081], ["In", 0.9994, 0.9998, 0.0713], ["In", 0.2542, 0.2472, 0.0714], ["In", 0.0008, 0.5002, 0.0735], ["In", 0.2549, 0.7523, 0.0706], ["In", 0.4995, 0.0015, 0.068], ["In", 0.7484, 0.2435, 0.0706], ["In", 0.4984, 0.5013, 0.0714], ["In", 0.7502, 0.7503, 0.0721], ["P", 0.1303, 0.382, 0.038], ["P", 0.3688, 0.1353, 0.0284], ["P", 0.1343, 0.8859, 0.0345], ["P", 0.3845, 0.6321, 0.0332], ["P", 0.6141, 0.3669, 0.0353], ["P", 0.8682, 0.1132, 0.0332], ["P", 0.6344, 0.8687, 0.0322], ["P", 0.8825, 0.6265, 0.0375], ["In", 0.9957, 0.2606, 0.0066], ["In", 0.2041, 0.0407, 0.9929], ["In", 0.019, 0.7435, 0.0023], ["In", 0.2414, 0.5149, 0.0009], ["In", 0.462, 0.3024, 0.992], ["In", 0.7944, 0.9439, 0.9934], ["In", 0.5468, 0.7134, 0.9949], ["In", 0.7584, 0.4888, 0.0067], ["O", 0.6826, 0.8955, 0.6574], ["Ba", 0.5504, 0.5394, 0.4951], ["Ba", 0.0553, 0.1399, 0.5271], ["O", 0.7105, 0.0063, 0.9545], ["O", 0.356, 0.0203, 0.6158], ["O", 0.0857, 0.1579, 0.9741], ["O", 0.8638, 0.161, 0.8954], ["O", 0.3768, 0.5861, 0.8046], ["Ba", 0.2578, 0.8313, 0.6195], ["O", 0.2545, 0.308, 0.6888], ["O", 0.1268, 0.6273, 0.9765], ["Ba", 0.237, 0.581, 0.4612], ["Ba", 0.1529, 0.5756, 0.8458], ["O", 0.6186, 0.3641, 0.466], ["Ba", 0.7816, 0.2403, 0.4648], ["O", 0.7708, 0.4178, 0.9113], ["O", 0.0853, 0.4305, 0.8004], ["Ba", 0.0007, 0.5324, 0.6205], ["O", 0.4459, 0.3697, 0.8781], ["Ba", 0.8633, 0.7466, 0.588], ["Ba", 0.5166, 0.7267, 0.6731], ["O", 0.9572, 0.3304, 0.6506], ["O", 0.0685, 0.4542, 0.8947], ["Ba", 0.7354, 0.4225, 0.6687], ["O", 0.9981, 0.7394, 0.642], ["Ba", 0.3727, 0.8469, 0.7525], ["O", 0.1126, 0.6281, 0.3838], ["Ba", 0.2601, 0.3368, 0.9093], ["Ba", 0.6502, 0.8516, 0.9046], ["Ba", 0.572, 0.5078, 0.921], ["O", 0.4386, 0.0556, 0.7339], ["Ba", 0.5093, 0.9868, 0.4771], ["Ba", 0.4986, 0.2854, 0.4193], ["O", 0.3658, 0.936, 0.8124], ["O", 0.7589, 0.599, 0.6269], ["Ba", 0.2061, 0.4546, 0.5504], ["Ba", 0.3202, 0.9906, 0.8742], ["Ba", 0.128, 0.2232, 0.8201], ["O", 0.1608, 0.9051, 0.7488], ["O", 0.3506, 0.5723, 0.5153], ["Ba", 0.2765, 0.7587, 0.9379], ["Ba", 0.9164, 0.4785, 0.5126], ["O", 0.5451, 0.9881, 0.5407], ["O", 0.5432, 0.3474, 0.7626], ["O", 0.4863, 0.5044, 0.4111], ["Ba", 0.948, 0.5204, 0.9385], ["O", 0.2571, 0.9716, 0.9497], ["O", 0.1898, 0.24, 0.5645], ["Ba", 0.9513, 0.9959, 0.7515], ["O", 0.5186, 0.996, 0.4116], ["Ba", 0.4331, 0.7689, 0.5392], ["O", 0.14, 0.5532, 0.7206], ["Ba", 0.767, 0.2242, 0.9494], ["O", 0.3358, 0.8431, 0.3862], ["Ba", 0.0824, 0.7898, 0.525], ["Ba", 0.6166, 0.5537, 0.7443], ["Ba", 0.88, 0.341, 0.8655], ["O", 0.7114, 0.0351, 0.4737], ["O", 0.6536, 0.6488, 0.5428], ["Ba", 0.0417, 0.0674, 0.9168], ["O", 0.4688, 0.7562, 0.605], ["O", 0.0015, 0.0494, 0.8114], ["O", 0.2658, 0.7757, 0.877], ["Ba", 0.8681, 0.1418, 0.6649], ["O", 0.598, 0.6468, 0.8776], ["Ba", 0.1112, 0.756, 0.7033], ["O", 0.6949, 0.2629, 0.8307], ["Ba", 0.9472, 0.5879, 0.7687], ["O", 0.7311, 0.8573, 0.8454], ["O", 0.898, 0.4112, 0.3849], ["O", 0.6352, 0.6166, 0.3717], ["O", 0.8151, 0.4933, 0.7192], ["Ba", 0.4453, 0.7423, 0.8407], ["O", 0.1225, 0.7662, 0.4636], ["Ba", 0.9585, 0.7239, 0.4245], ["O", 0.7175, 0.234, 0.4038], ["O", 0.3439, 0.4138, 0.971], ["Ba", 0.6318, 0.0036, 0.7125], ["Ba", 0.456, 0.1306, 0.7905], ["Ba", 0.1764, 0.2575, 0.6291], ["Ba", 0.5197, 0.7433, 0.4152], ["Ba", 0.2244, 0.1148, 0.7248], ["O", 0.1067, 0.4424, 0.4856], ["O", 0.6584, 0.591, 0.9773], ["O", 0.8819, 0.3774, 0.9841], ["O", 0.289, 0.3014, 0.4063], ["O", 0.5347, 0.7725, 0.4763], ["O", 0.7271, 0.5961, 0.7977], ["Ba", 0.5852, 0.5794, 0.5961], ["Ba", 0.1137, 0.2819, 0.4403], ["O", 0.2039, 0.4611, 0.6162], ["O", 0.9174, 0.8415, 0.9728], ["O", 0.8227, 0.6028, 0.4675], ["O", 0.8766, 0.2464, 0.5191], ["O", 0.5735, 0.7785, 0.7325], ["Ba", 0.7525, 0.0582, 0.5349], ["Ba", 0.8033, 0.0544, 0.836], ["Ba", 0.2941, 0.5182, 0.6718], ["O", 0.2478, 0.8791, 0.5532], ["O", 0.748, 0.7845, 0.406], ["O", 0.5228, 0.4981, 0.6839], ["Ba", 0.7481, 0.0013, 0.4101], ["Ba", 0.7449, 0.7738, 0.498], ["Ba", 0.4902, 0.0154, 0.9595], ["O", 0.3102, 0.7503, 0.6779], ["O", 0.6919, 0.2141, 0.6931], ["Ba", 0.5454, 0.4524, 0.8254], ["O", 0.0061, 0.6977, 0.8214], ["O", 0.5426, 0.2403, 0.9518], ["O", 0.9986, 0.1461, 0.7095], ["Ba", 0.8185, 0.7407, 0.6782], ["O", 0.1843, 0.1613, 0.8813], ["O", 0.1467, 0.1122, 0.4732], ["Ba", 0.5829, 0.2136, 0.8851], ["Ba", 0.8018, 0.6619, 0.8503], ["Ba", 0.728, 0.5034, 0.4203], ["O", 0.4868, 0.7821, 0.9527], ["Ba", 0.1305, 0.8747, 0.8119], ["Ba", 0.2674, 0.4493, 0.7661], ["Ba", 0.1727, 0.9573, 0.4334], ["O", 0.1245, 0.124, 0.3858], ["Ba", 0.4782, 0.2837, 0.7061], ["O", 0.0016, 0.6061, 0.5579], ["O", 0.8839, 0.892, 0.5392], ["Ba", 0.7209, 0.8189, 0.7782], ["Ba", 0.3345, 0.0742, 0.559], ["Ba", 0.7384, 0.2641, 0.7662], ["Ba", 0.0308, 0.3678, 0.7086], ["O", 0.7318, 0.0474, 0.7696], ["Ba", 0.5559, 0.9507, 0.6098], ["O", 0.8852, 0.7931, 0.7363], ["O", 0.9692, 0.9351, 0.4045], ["O", 0.2725, 0.2257, 0.7759], ["O", 0.5104, 0.0127, 0.8978]]}, "definitions": "The barrier for holes is the channel's valence edge less the insulator's, and that for electrons is the insulator's conduction edge less the channel's. By our own rule, the glass's valence edge passes over one filled level for every 20 anions, which in oxides usually puts it 0.2 to 0.7 eV under the highest, and with nitrogen can put it further. Its conduction edge passes over up to as many empty levels that are spread over fewer than ten atoms.", "run_times": ["r²SCAN and HSE06 on the channel's crystal in our DFT code (8 atoms): 28 s on 16 vCPUs (AMD EPYC).", "melt, quench and vibrations of the glass with PET-MAD, 6 runs (88 atoms): 935 to 1,506 s each on 4 vCPUs (AMD EPYC).", "r²SCAN relaxation of the glass in our DFT code, 6 runs (88 atoms): 201 to 2,735 s each on 16 vCPUs (AMD EPYC, Intel Xeon).", "levels of the glass in our DFT code, once with HSE06 and twice with dielectric-dependent PBE0, 6 runs (88 atoms): 299 to 526 s each on 16 vCPUs (AMD EPYC, Intel Xeon).", "melt and quench of the insulator on the channel with PET-MAD, 10 runs (222 atoms): 488 to 3,494 s each on 16 vCPUs (AMD EPYC, Intel Xeon).", "r²SCAN relaxation of the stack in our DFT code, 10 runs (222 atoms): 439 to 850 s each on 16 vCPUs (AMD EPYC, Intel Xeon)."]}